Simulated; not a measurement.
{"formula": "MgAg2Ga6", "space_group": "P2_1/c", "property": "plasma frequency and Fermi velocity", "method": {"name": "r²SCAN", "program": "The DFT code and BoltzTraP2 26.3.1", "known_error": "In our tests on 28 metals, its plasma frequencies missed the measured ones by 13% in the median and were mostly too high, most of all in the magnets Fe and FeSn, at 1.7 and 2.6 times the measured."}, "notes": ["BoltzTraP2 interpolated the bands from 10301 irreducible k-points. The sums over the Fermi surface are at 300 K, without spin–orbit coupling. The plasma frequency is Drude's, unscreened. All electrons are taken to have one mean free path λ, which isn't calculated. Correlations that make electrons heavier are left out."], "values": {"plasma_frequency_eV": 5.31, "rms_fermi_velocity_1e5_m_per_s": 8.14, "resistivity_times_mean_free_path_1e-16_ohm_m2": 15.4, "lowest_plasma_frequency_eV": 4.59, "highest_plasma_frequency_eV": 6.15, "resistivity_times_mean_free_path_along_best_axis_1e-16_ohm_m2": 12.3, "resistivity_times_mean_free_path_along_worst_axis_1e-16_ohm_m2": 19.4}, "structure": {"cell": {"a": 5.44, "b": 7.015, "c": 9.705, "beta": 115.48}, "sites": [["Mg", "2a", 0, 0, 0], ["Ag", "4e", 0.3585, 0.0895, 0.8521], ["Ga", "4e", 0.1339, 0.0681, 0.3214], ["Ga", "4e", 0.2602, 0.6184, 0.0849], ["Ga", "4e", 0.4977, 0.2203, 0.6202]], "relaxed_in": "r²SCAN", "starting_structure": "a calculated one from the Alexandria database"}, "ground_state": {"method": "r²SCAN", "program": "dft", "energy_above_hull_meV_per_atom": 107, "magnetic_order": "none"}, "notes_on_the_results": {"notes": ["The plasma frequency is 6.15 eV at 4° from a, 5.09 at 4° from the normal to the ab plane and 4.59 along b, with a root mean square of 5.31. On their own k-mesh, these sums have 0.30 states per eV and atom at the Fermi level.", "The resistivity times λ is 12.3 × 10⁻¹⁶ Ω m² at 5° from a, 16.1 at 5° from the normal to the ab plane and 19.4 along b, with a harmonic mean of 15.4."]}, "run_times": {"this_property": ["r²SCAN single point with band energies, 20 runs (18 atoms, 126 k-points): from 28 s (bands at 73 k-points) to 3.9 min (bands at 1,288 k-points) on 16 vCPUs, summing to 37 min.", "BoltzTraP2, band interpolation and Boltzmann transport, 4 runs (18 atoms): from 5 s (7 bands, 73 irreducible k-points) to 18 s (8 bands, 1,332 irreducible k-points) on 4 vCPUs (Intel Xeon), summing to 43 s.", "BoltzTraP2, band interpolation and Boltzmann transport, 2 runs (18 atoms, 8 bands): 38 s (3,683 irreducible k-points) and 5.1 min (10,301 irreducible k-points) on 32 vCPUs (AMD EPYC).", "Together these used 13 vCPU-hours."]}}